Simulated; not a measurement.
{"formula": "K2CuAuCl6", "space_group": "I4/mmm", "property": "band gap", "method": {"name": "HSE06, without phonons or spin–orbit coupling, but for the values that name the coupling", "program": "dft", "known_error": "In our one test on a compound with trivalent Cu, Ag or Au, the mixed-valent AgO, HSE06's gap was a few tenths of an eV narrower than the measured one, though it often overstates other metals' gaps between d levels."}, "notes": ["If this gap lies between the filled and the empty d levels of Au and Cu, HSE06 may overstate it, since in pyrite it sets such levels over 1 eV farther apart than GW does (Zhang and Jiang, 2021, Front. Chem. 9, 747972).", "HSE06's band edges were sought on its k-mesh, at points where the ground state's bands lie at or near their edges, and where its own levels pointed to a narrower gap. So a place that symmetry doesn't fix is usually taken from those bands, and is only rough.", "The change that spin–orbit coupling makes to the gap is from HSE06 made self-consistent with it.", "Coordinates of k are in the reciprocal axes of the conventional cell.", "The remaining notes are on the crystal's structure and ground state.", "r²SCAN binds monovalent Cu in halides too weakly against divalent Cu and the metal, by 0.3 to 0.5 eV for each Cu atom in our tests against measurement. So it makes the real CuCl, CuBr and CuI unstable, and halides with less Cu too stable."], "values": {"band_gap_eV": 0.51, "gap_type": "indirect", "valence_top_at": "near k = (0.33, 0, 0)", "conduction_bottom_at": "near k = (0.5, 0, 0)", "least_direct_gap_eV": 0.61, "least_direct_gap_at": "near k = (0.44, 0, 0)", "band_gap_with_spin_orbit_eV": 0.56, "least_direct_gap_with_spin_orbit_eV": 0.66}, "structure": {"cell": {"a": 6.93, "c": 10.383}, "sites": [["K", "4d", 0, 0.5, 0.25], ["Cu", "2a", 0, 0, 0], ["Au", "2b", 0, 0, 0.5], ["Cl", "4e", 0, 0, 0.2121], ["Cl", "8h", 0.2593, 0.2593, 0]], "relaxed_in": "r²SCAN+rVV10", "starting_structure": "a calculated one from the Open Quantum Materials Database"}, "ground_state": {"method": "r²SCAN+rVV10", "program": "dft", "energy_above_hull_meV_per_atom": 20, "band_gap_eV": 0.1, "band_gap_with_spin_orbit_eV": 0.12, "magnetic_order": "none"}, "notes_on_the_results": {"notes": ["At their nearest, the two edges' k-points lie 0.16 Å⁻¹ apart.", "The coupling changes the ground state's gap by at most a third, and on average narrows its direct gaps by under a third of the least one, so the bands are taken not to be inverted by it.", "In hindsight, the test on AgO probably shows no error of HSE06's."]}, "run_times": {"this_property": ["HSE06 single point with band energies, 3 runs (10 atoms, 75 k-points): from 18 s (bands at 4 k-points) to 39 s (bands at 12 k-points) on 16 vCPUs, summing to 96 s.", "HSE06 single point (10 atoms, 75 k-points): 27 s on 16 vCPUs (Intel Xeon).", "HSE06+SOC single point with band energies, 3 runs (10 atoms, 75 k-points): from 2.4 min (bands at 3 k-points) to 3.2 min (bands at 12 k-points) on 32 vCPUs (Intel Xeon), summing to 8.6 min.", "Together these used 5.1 vCPU-hours."]}}